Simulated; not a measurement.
{"formula": "C5H7N3OS", "space_group": "P-1", "property": "Bader charges", "method": {"name": "r²SCAN+rVV10, with Bader's analysis of the density", "program": "our DFT code", "known_error": "In our tests on over 100 crystals, our DFT code's and VASP's mean charges of an element differed by 0.01 e in the median, and by about 0.3 e at most, in perchlorates, where our DFT code's match a calculation with all the electrons."}, "notes": ["Sites are numbered by element in the order of the structure's list, and are given only where an element's atoms differ by 0.05 e or more.", "A Bader charge is not an oxidation state: in a salt it's usually smaller, and in an alloy it also counts how the atoms share the space.", "Our own script averages the atoms' charges, and gives any maximum of the density on a bond between two like atoms of a non-metal or metalloid to those atoms.", "The remaining notes are on the crystal's structure and ground state.", "In a crystal of molecules, the gap in r²SCAN+rVV10 was typically 35 to 45% narrower than by G₀W₀ in our tests."], "caution": "The crystal's structure or ground state is in some doubt; see the notes after the results.", "structure": {"cell": {"a": 5.108, "b": 7.947, "c": 8.671, "alpha": 98.43, "beta": 99.01, "gamma": 107.09}, "sites": [["C", "2i", 0.0119, 0.4543, 0.2733], ["C", "2i", 0.0961, 0.1886, 0.3764], ["C", "2i", 0.2223, 0.2514, 0.1346], ["C", "2i", 0.2895, 0.0768, 0.3553], ["C", "2i", 0.3215, 0.2761, 0.8905], ["H", "2i", 0.122, 0.8985, 0.6465], ["H", "2i", 0.0385, 0.5204, 0.8464], ["H", "2i", 0.1975, 0.94, 0.371], ["H", "2i", 0.1764, 0.5871, 0.6783], ["H", "2i", 0.1524, 0.2712, 0.4962], ["H", "2i", 0.3481, 0.6634, 0.3251], ["H", "2i", 0.4943, 0.1399, 0.4346], ["O", "2i", 0.2006, 0.6066, 0.3802], ["N", "2i", 0.1221, 0.3039, 0.2593], ["N", "2i", 0.2303, 0.3325, 0.0124], ["N", "2i", 0.3926, 0.2346, 0.7726], ["S", "2i", 0.3366, 0.0668, 0.1505]], "relaxed_in": "r²SCAN+rVV10", "starting_structure": "a measured one from the Crystallography Open Database"}, "values": {"mean_charges_e": {"C": 0.8, "H": 0.16, "O": -1.19, "N": -1.36, "S": 0.18}, "charges_of_unlike_sites_e": {"C1": 0.88, "C2": 0.36, "C3": 1.12, "C4": -0.09, "C5": 1.73, "H1": 0.06, "H2": 0.09, "H3": 0.09, "H4": 0.07, "H5": 0.1, "H6": 0.62, "H7": 0.08, "N1": -1.27, "N2": -1.43, "N3": -1.39}, "mean_basin_volumes_Å3": {"C": 7.4, "H": 5.1, "O": 16.8, "N": 16.2, "S": 24.1}}, "ground_state": {"method": "r²SCAN+rVV10", "program": "our DFT code", "energy_above_hull_meV_per_atom": 234, "magnetic_order": "none"}, "notes_on_the_results": {"notes": ["The remaining notes are on the crystal's structure and ground state.", "Its volume ends 8% smaller and its cell's a ends 8% shorter than in the measured structure from which it began. The calculation leaves out thermal and zero-point expansion."]}, "run_times": {"this_property": ["Our DFT code, r²SCAN+rVV10 single point with Bader charges (34 atoms, 128 k-points): 29 s on 16 vCPUs (Intel Xeon)."]}}